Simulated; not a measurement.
{"formula": "AgBiMo2O8", "space_group": "I-4", "property": "large polarons", "method": {"name": "r²SCAN, by Fröhlich's model and Feynman's solution of it, from the band masses, the Born charges and the vibrations at Γ", "program": "dft", "known_error": "In our tests on six simple semiconductors and halides, the electrons' coupling lay within 20% of the value that follows from measurements in five (listed by Devreese, arXiv:cond-mat/0004497) and was half of it in CuCl (whose measured phonon we took from memory), and holes, edges of d or f bands and compounds of Pb, Bi or Po weren't tested."}, "notes": ["Spin–orbit coupling is left out. Where an edge is made of the levels of Bi, other than s levels, it can change that carrier's mass severalfold, and the other values change with the mass.", "Masses are in electron masses, at the polar phonons' energy from each band edge, and α is the Fröhlich coupling. The model leaves out short-range forces, which can trap a carrier whatever its α.", "Here k is in the reciprocal vectors of the cell that is given.", "The remaining notes are on the crystal's structure and ground state.", "r²SCAN puts Cu's and Ag's filled d levels too high, so such a compound's gap is typically 0.8 to 1.5 eV too narrow, and can close.", "With spin–orbit coupling a gap in r²SCAN is usually too narrow, so it needn't be nearer the real one than the gap without."], "caution": "Some of these results are doubtful; see the notes after them.", "values": {"electron_frohlich_coupling": 5.07, "electron_polaron_binding_meV": 206, "electron_polaron_mass_m_e": null, "hole_frohlich_coupling": null, "hole_polaron_binding_meV": null, "hole_polaron_mass_m_e": null, "mean_longitudinal_polar_phonon_meV": 38}, "structure": {"cell": {"a": 5.286, "c": 11.486}, "sites": [["Ag", "2a", 0, 0, 0], ["Bi", "2c", 0, 0.5, 0.25], ["Mo", "2b", 0, 0, 0.5], ["Mo", "2d", 0, 0.5, 0.75], ["O", "8g", 0.1443, 0.238, 0.4126], ["O", "8g", 0.1559, 0.7398, 0.8319]], "relaxed_in": "r²SCAN", "starting_structure": "a calculated one from the Open Quantum Materials Database"}, "ground_state": {"method": "r²SCAN", "program": "dft", "energy_above_hull_meV_per_atom": 0, "magnetic_order": "none"}, "notes_on_the_results": {"notes": ["ε∞ is 5.51 and ε₀ is 67.1, and 1/ε∞ − 1/ε₀, as a mean over directions, is 0.166. The longitudinal polar modes that screen most lie between 16 and 109 meV. One mean stands for them only roughly.", "Electrons, at a point near k = (0.47, 0.01, 0): the conductivity mass is 1.6, and α uses ⟨√m⟩² = 2.1. Summed over the polar modes, α is 5.07, and with a mean phonon of 38 meV the length √(ħ/2mω) is 6.9 Å. The polaron is bound by 206 meV, and its mass is 18. With the band's anisotropy, the coupling is taken to add to the polaron's mass as α = 6.67 would in a round band. By direction and band, the masses run from about 0.90 to 17 or more, so one mass stands for them only roughly. The polaron's mass counts as no value, since at so strong a coupling it rises steeply with any error in α, and the carrier may trap itself.", "Holes, at the zone-boundary point k = (0, 0, 1): the conductivity mass is 11, and α uses ⟨√m⟩² = 17. Summed over the polar modes, α is 13.85, and with a mean phonon of 38 meV the length √(ħ/2mω) is 2.4 Å. The polaron is bound by 885 meV, and its mass is 14000. With the band's anisotropy, the coupling is taken to add to the polaron's mass as α = 16.71 would in a round band. By direction and band, the masses run from about 6.1 to 39 or more, so one mass stands for them only roughly. The polaron's binding and mass are unsure, since so strongly coupled a carrier may well trap itself and hop, which a large polaron's model doesn't describe. None of these numbers for the holes counts as a value, since in r²SCAN another valley at a point near k = (0.16, 0.14, 1), or a flat stretch of the band, lies within 0.05 eV of their edge, and the model leaves that out."]}, "run_times": {"this_property": ["r²SCAN DFPT Γ-point phonons, permittivity and Born charges with their ground state (12 atoms, 5×5×5 k-mesh, further k-points of its own for the field's response): 34 s on 16 vCPUs (AMD EPYC).", "r²SCAN DFPT Γ-point phonons with their ground state (12 atoms, 432 k-points): 66 s on 16 vCPUs (AMD EPYC).", "r²SCAN single point with band energies (12 atoms, 75 k-points, bands at 197 k-points): 15 s on 16 vCPUs (AMD EPYC).", "r²SCAN single point with band energies, 5 runs (12 atoms, 75 k-points): from 7 s (bands at 1 k-point) to 17 s (bands at 49 k-points) on 4 vCPUs (AMD EPYC), summing to 59 s.", "Together these used 35 vCPU-minutes."]}}